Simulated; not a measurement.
{"formula": "Cs3Tb2Br9", "space_group": "R-3c", "property": "effective masses", "method": {"name": "r²SCAN+rVV10 without spin–orbit coupling or phonons, as the bare bands' conductivity masses, averaged over each edge's carriers at 300 K", "program": "Our DFT code and BoltzTraP2 26.3.1"}, "notes": ["A carrier's mass is the harmonic mean over directions.", "The distance to the next band is the least at one k-point, among the states within 0.1 eV of the edge.", "A density-of-states mass gives the effective density of states at 300 K, and can lie under the conductivity mass where a band isn't parabolic.", "Real 4f levels, which are left out, can lie within the gap, and then take the place of a band edge.", "The remaining notes are on the crystal's structure and ground state.", "Tb is calculated as trivalent, with its 4f electrons held in the core, so their moment and levels are left out. Its PAW file is pslibrary's, regenerated with an added f projector that was set by agreement with VASP.", "The gap in r²SCAN+rVV10 is usually too narrow, but the 4f levels that are left out, above all Pr's and Tb's, can really lie inside a wide gap, and make the real one narrower still."], "caution": "Some of these results are doubtful; see the notes after them.", "values": {"electron_mass_mₑ": 3.7, "electron_masses_by_direction_mₑ": {"in the ab plane": 12, "along c": 1.6}, "electron_density_of_states_mass_mₑ": 4.1, "effective_density_of_conduction_states_at_300_K_per_cm3": 2.1e+20, "conduction_bottom_at": "Γ", "distance_to_the_next_conduction_band_eV": 0.0, "hole_mass_mₑ": 2.0, "hole_masses_by_direction_mₑ": {"in the ab plane": 1.8, "along c": 2.4}, "hole_density_of_states_mass_mₑ": 1.7, "effective_density_of_valence_states_at_300_K_per_cm3": 5.6e+19, "valence_top_at": "Γ", "distance_to_the_next_valence_band_eV": 0.06}, "structure": {"cell": {"a": 13.544, "c": 19.119}, "sites": [["Cs", "18e", 0.3375, 0, 0.25], ["Tb", "12c", 0, 0, 0.1485], ["Br", "18e", 0.8408, 0, 0.25], ["Br", "36f", 0.0067, 0.1812, 0.416]], "relaxed_in": "r²SCAN+rVV10", "starting_structure": "a measured one from the Crystallography Open Database"}, "ground_state": {"method": "r²SCAN+rVV10", "program": "our DFT code", "energy_above_hull_meV_per_atom": 0, "magnetic_order_without_4f_moments": "none"}, "notes_on_the_results": {"on_the_method": {"known_error": "We have no test on bands as narrow as its electrons', whose masses depend strongly on the functional, and whose real carriers often hop as small polarons."}}, "run_times": {"this_property": ["Our DFT code, r²SCAN+rVV10 single point with band energies, 6 runs (28 atoms, 3×3×3 k-mesh): from 15 s (bands at 12 k-points) to 1.8 min (bands at 320 k-points) on 16 vCPUs (AMD EPYC), summing to 5.6 min.", "BoltzTraP2, band interpolation and Boltzmann transport (28 atoms, 18 bands, 213 irreducible k-points): 9 s on 4 vCPUs (AMD EPYC).", "Together these used 90 vCPU-minutes."]}}